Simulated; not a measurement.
{"formula": "LaBr3", "space_group": "P6_3/m", "property": "relaxed structure and ground state", "method": {"name": "r²SCANh", "program": "dft", "in_general": "The crystal is relaxed with density functional theory in a plane-wave PAW code, using r²SCANh, a hybrid of r²SCAN with a tenth of exact exchange, with spin. DFT starts from a learned potential's guess (PET-MAD or PET-OMat) where that lies near the starting structure, and from the starting structure too where the guess goes far. A few collinear magnetic orders are tried wherever a moment survives, and the relaxation keeps the starting symmetry unless such an order lowers it. All this is at 0 K, for perfectly ordered crystals, without zero-point energy, spin–orbit coupling, a Hubbard U or long-range dispersion forces. Here r²SCAN relaxes each crystal first and searches its magnetic orders. r²SCANh then relaxes it again on a coarser k-mesh, and its energy is corrected to the usual mesh by the change that r²SCAN shows between the two. That leaves an error of about 2 meV per atom in an insulator, and up to 20 in a metal. Where both functionals give a crystal no moments and a gap of over 0.15 eV, and r²SCAN shows that the coarser mesh displaces its structure, that is corrected in the same way."}, "structure": {"cell": {"a": 8.069, "c": 4.508}, "sites": [["La", "2c", "1/3", "2/3", 0.25], ["Br", "6h", 0.3883, 0.0872, 0.25]], "relaxed_in": "r²SCANh", "starting_structure": "a measured one from the Crystallography Open Database", "before_relaxation": {"space_group": "P6_3/m", "cell": {"a": 7.965, "c": 4.512}, "sites": [["La", "2c", "1/3", "2/3", 0.25], ["Br", "6h", 0.3851, 0.0863, 0.25]]}}, "values": {"volume_Å3_per_atom": 31.78, "density_g_per_cm3": 4.95, "formation_energy_eV_per_atom": -2.366, "band_gap_eV": 4.56, "least_direct_gap_eV": 4.56, "magnetic_order": "none"}, "measured": ["Measured at an unlisted temperature: a = 7.965 Å and c = 4.512 Å (Krämer et al., Zeitschrift für anorganische und allgemeine Chemie 575, 61, 1989; COD 1540318). The relaxed volume is 2.5% larger. In the measured cell, the relaxed fractional coordinates put every atom within 0.03 Å of its measured place."], "notes_on_the_results": {"notes": ["Relaxed LaBr₃: space group P6_3/m, 8 atoms in the primitive cell, 31.78 Å³ per atom, 4.95 g/cm³", "Neighbours: La has 9 Br (6 at 3.10 and 3 at 3.20 Å) [LaBr₉ tricapped trigonal prism]. Br has 3 La (2 at 3.10 and 1 at 3.20 Å).", "Formation energy: −2.366 eV per atom, from double hcp La (space group P6_3/mmc) and solid Br₂ (space group Cmce).", "Magnetism: no moments.", "r²SCAN had relaxed the crystal to 31.84 Å³ per atom.", "Band gap (r²SCANh): 4.56 eV, direct, at Γ. On this structure r²SCAN's gap is 3.55 eV, from Γ to A, and its least direct gap is 3.58 eV."]}, "run_times": {"this_calculation": ["r²SCAN single point, 4 runs (8 atoms): from 5 s (45 k-points, spin-polarised) to 13 s (16 k-points) on 4 vCPUs, summing to 39 s.", "r²SCAN relaxation (8 atoms, 45 k-points, 5 steps): 6 s on 4 vCPUs (AMD EPYC 9R45).", "r²SCANh relaxation (8 atoms, 16 k-points, 3 steps): 16 s on 16 vCPUs (AMD EPYC).", "r²SCAN single point with band energies, 2 runs (8 atoms, 45 k-points): 8 s (bands at 19 k-points) and 10 s (bands at 57 k-points) on 4 vCPUs (AMD EPYC).", "r²SCANh single point with band energies (8 atoms, 36 k-points, bands at 1 k-point): 12 s on 16 vCPUs (AMD EPYC).", "Together these used 12 vCPU-minutes."]}}